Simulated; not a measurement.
{"formula": "TaV2B", "space_group": "Cmcm", "property": "plasma frequency and Fermi velocity", "method": {"name": "r²SCAN", "program": "The DFT code and BoltzTraP2 26.3.1", "known_error": "In our tests on 28 metals, its plasma frequencies missed the measured ones by 13% in the median and were mostly too high, most of all in the magnets Fe and FeSn, at 1.7 and 2.6 times the measured."}, "notes": ["BoltzTraP2 interpolated the bands from 344 irreducible k-points. The sums over the Fermi surface are at 300 K, without spin–orbit coupling. The plasma frequency is Drude's, unscreened. All electrons are taken to have one mean free path λ, which isn't calculated. Correlations that make electrons heavier are left out."], "values": {"plasma_frequency_eV": 3.52, "rms_fermi_velocity_1e5_m_per_s": 2.93, "resistivity_times_mean_free_path_1e-16_ohm_m2": 12.7, "lowest_plasma_frequency_eV": 2.74, "highest_plasma_frequency_eV": 3.95, "resistivity_times_mean_free_path_along_best_axis_1e-16_ohm_m2": 9.86, "resistivity_times_mean_free_path_along_worst_axis_1e-16_ohm_m2": 21.2}, "structure": {"cell": {"a": 3.174, "b": 8.898, "c": 7.046}, "sites": [["Ta", "4c", 0, 0.0496, 0.25], ["V", "8f", 0, 0.348, 0.0544], ["B", "4c", 0, 0.762, 0.25]], "relaxed_in": "r²SCAN", "starting_structure": "a calculated one from the Alexandria database"}, "ground_state": {"method": "r²SCAN", "program": "dft", "energy_above_hull_meV_per_atom": 72, "magnetic_order": "none"}, "notes_on_the_results": {"notes": ["The plasma frequency is 3.95 eV along a, 3.76 along c and 2.74 along b, with a root mean square of 3.52. On their own k-mesh, these sums have 0.69 states per eV and atom at the Fermi level.", "The resistivity times λ is 9.86 × 10⁻¹⁶ Ω m² along a, 11.3 along c and 21.2 along b, with a harmonic mean of 12.7."]}, "run_times": {"this_property": ["r²SCAN single point with band energies (8 atoms, 432 k-points, bands at 144 k-points): 15 s on 4 vCPUs (AMD EPYC).", "r²SCAN single point with band energies, 2 runs (8 atoms, 432 k-points): 6 s (bands at 320 k-points) and 7 s (bands at 344 k-points) on 16 vCPUs (AMD EPYC).", "BoltzTraP2, band interpolation and Boltzmann transport, 2 runs (8 atoms, 6 bands): 3 s (144 irreducible k-points) and 3 s (344 irreducible k-points) on 4 vCPUs (Intel Xeon).", "Together these used 4.9 vCPU-minutes."]}}